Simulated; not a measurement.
{"formula": "Zr4SnN2S", "space_group": "P-6m2", "property": "optical response and colour of a metal", "method": {"name": "r²SCAN", "program": "dft", "known_error": "In our tests on 21 metals, its reflectance near 633 nm missed the measured one by 4 percentage points in the median, but by 19 to 28 in copper, TiN and AuAl₂, and in an earlier test by 38 in VN."}, "notes": ["The spectrum is that of independent particles, without local fields or spin–orbit coupling. The free electrons' damping isn't calculated, but taken as 0.1 eV. The transitions between bands are smeared by 0.1 eV, and their lifetimes, which would smooth peaks and dips, are left out.", "A reflectance is a flat surface's at normal incidence, and the colour is that of its mirror reflection in daylight. They and ε are means over polarisations. The film is free-standing and has that mean ε, and the sunlight is AM1.5G. The sphere is far smaller than the wavelength, and a value for a range is a mean over photon energy.", "The lowest plasmon is taken as the first energy at which ε₁ rises through zero with an ε₂ under 2, or under 5 if that zero is sharp. The strongest peak of energy loss can lie far higher. Over 8 eV ε₁ often grazes zero, so the plasmon can be many eV wide, and another zero could have counted. Its energy hasn't been tested against measurement."], "values": {"unscreened_plasma_energy_of_free_electrons_eV": 5.01, "least_unscreened_plasma_energy_over_polarisations_eV": 3.04, "polarisation_of_plasmon_and_onset": "across c", "lowest_plasmon_eV": 16.88, "interband_onset_eV": null, "reflectance_percent": {"450 nm": 53, "550 nm": 55, "633 nm": 55, "650 nm": 56}, "permittivity_at_633_nm": {"ε1": -1.3, "ε2": 18}, "interband_ε2": {"0.5 eV": 39, "0.75 eV": 43, "1 eV": 34, "1.25 eV": 27, "1.5 eV": 21, "2 eV": 18, "3 eV": 12, "5 eV": 7.1}, "plasmonic_quality_−ε1/ε2_at_633_nm": 0.07, "colour_CIELAB": {"L*": 79, "a*": 1, "b*": 2, "C*": 2}, "sunlight_absorbed_by_an_opaque_piece_percent": 39, "daylight_through_a_10_nm_film_percent": 26, "width_of_hyperbolic_range_eV": 0.0, "absorption_of_a_small_sphere_in_water_um2_per_um3": {"400 to 700 nm": 18, "700 to 1350 nm": 5.3}, "mean_interband_ε2_from_800_to_2500_nm": 33}, "structure": {"cell": {"a": 3.367, "c": 13.187}, "sites": [["Zr", "2g", 0, 0, 0.3619], ["Zr", "2h", "1/3", "2/3", 0.1801], ["Sn", "1a", 0, 0, 0], ["N", "2i", "2/3", "1/3", 0.2702], ["S", "1d", "1/3", "2/3", 0.5]], "relaxed_in": "r²SCAN", "starting_structure": "a calculated one from the Open Quantum Materials Database"}, "ground_state": {"method": "r²SCAN", "program": "dft", "energy_above_hull_meV_per_atom": 85, "magnetic_order": "none"}, "notes_on_the_results": {"notes": ["The free electrons' plasma energy is 5.01 eV (5.8 across c and 3.0 along c). The plasmon is given for light polarised across c, where the crystal conducts best. That polarisation's ε₁ first rises through zero at 4.49 eV, but with an ε₂ of 5.7 that is too damped to count as a plasmon. The lowest zero that is sharp, or has little loss, is the plasmon at 16.88 eV.", "For light polarised across c, the ε₂ of the transitions between bands is already over 1 at 0.3 eV, the lowest energy that is looked at, so no onset is given. A clear window, in which it stays under 1 just above the plasmon, is looked for only where the plasmon lies under 5 eV.", "At 633 nm, by axis, ε is −5.5 + 16i across c and 7.1 + 21i along c. Depending on the polarisation, it reflects 58% across c and 50% along c, a contrast of 8 points.", "The absorption of a small sphere of it in water has no strong, clear peak between 0.5 and 5 eV, but rises to 53 μm² per μm³ by 5 eV. The sphere's plasmon needs ε₁ near −3.5 and a small ε₂.", "From 1.29 eV to 2.83 eV, ε₁ is negative for one polarisation and positive for another, and that is the widest of several such stretches. But to count as hyperbolic it has to be larger in size than ε₂ in both, and no such range is 0.05 eV wide. Within that stretch it comes nearest at 1.60 eV, where ε is −13 + 20i across c and 7.7 + 19i along c."]}, "run_times": {"this_property": ["r²SCAN single point with independent-particle optics (8 atoms, 676 k-points, 101 bands, k·p interpolation between the k-points): 65 s on 4 vCPUs (AMD EPYC)."]}}